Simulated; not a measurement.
{"step": "cyclo[C(C)CHCHCHCH]* + O* → cyclo[C(C)CCHCHCH]* + OH*", "face": "Rh(211)", "about": "Part of a network of reactions for the thermal atomic layer deposition of Rh on itself. The slab was cut from the crystal at rev-vdW-DF2's lattice (a = 3.811 Å), and is 8.4 Å thick, with its lowest 50% of atoms held. It has (111) terraces three atoms wide, between (100) steps. In rev-vdW-DF2's tests of this slab with Cl, CO and an adatom, a finer k-mesh than the energies' moved an energy of adsorption by up to 0.02 eV (1.3%), a wider cell (where the site was the same) by 0.006 eV (0.4%), and more held layers by 0.03 eV (1.7%), where the percentages are of those energies' mean size. The clean slab has no moment in rev-vdW-DF2, but r²SCAN+rVV10 has a magnetic state that is 2 meV an atom lower, which isn't used.", "method": "Plane-wave PAW DFT in our DFT code. rev-vdW-DF2 made the structures and vibrations, from starts that learned potentials proposed, and r²SCAN+rVV10, optB88-vdW and RPBE are single points on those structures. optB88-vdW is close kin to rev-vdW-DF2, so their agreement shows little, and RPBE has no dispersion, so it binds large fragments too weakly. A star marks what is adsorbed. Each fragment is alone in its cell on a clean face, where a film that grows is crowded and rough. Energies are electronic, with no zero-point energy unless they say so. The slab is Rh72, with its lowest 36 atoms held, in a cell of 1.07 nm² by 25 Å, with a dipole correction. Its k-mesh is 2×2 shifted for structures and 3×3 for energies, which are extrapolated from a Gaussian smearing of 0.2 eV. Each energy had a search for lower electronic states. rev-vdW-DF2's also tested for a magnet, and the other methods have spin only where it found one. Wavenumbers are with the slab held still, so by the reduced mass the stretch of a bond to one of its atoms is too low, by up to about half where that atom is much the lighter. Reactants and products are each at their lowest found, and apart, from runs that aren't among those timed here. Atoms count as bonded within 1.22 times the sum of their covalent radii plus 0.1 Å, and hollows of different stacking aren't told apart.", "search": "The learned potential PET-MAD began 18 scans and 40 guesses with the bonds half made, and refined the lowest, which it also tried at 24 other places. Another learned potential climbed from 32 copies of the lowest tops. DFT tried 3 of the lowest paths, and a lower one may exist. Moves between sites and conformers are taken to be faster than the step. One calculator jumped between all these structures, which is the likely cause of any warning on its trajectory's energy.", "known_errors": ["Against 15 barriers of small molecules on Ru, Rh, Ir and NiAl, derived from measurements (three are those of functionals that match molecular beams, one of them RPBE), the mean absolute error was 0.41 eV (46% of the mean size) in rev-vdW-DF2, 0.50 (55%) in r²SCAN+rVV10, 0.35 (39%) in optB88-vdW and 0.16 (18%) in RPBE. On average rev-vdW-DF2 put the 7 from the gas 0.56 eV (77%) too low, the 5 splittings on the surface 0.29 eV (31%) too low and the 3 recombinations 0.28 eV (22%) too high. In rev-vdW-DF2, 29 differences between them of over 0.2 eV (0.87 on average) were 58% off, and 86% had the right sign. So rev-vdW-DF2 missed our pass mark (0.2 eV and 25%, with differences under 50% off and 85% right in sign). RPBE met it. Trends between faces are barely tested. No measured case had a halogen, a precursor or a large ligand, or was on Mo or a silicide.", "A random 162 steps were searched again on PET-MAD alone, about three times as hard and from another seed. In rev-vdW-DF2 its top was over 0.1 eV lower (about 14% of a typical barrier) in 24, and that much higher in 11. Only 10 of the lower ones were converged saddles that lead to the products, and those were at most 0.5 eV lower.", "As a test of the program alone, VASP made r²SCAN+rVV10 single points on the same structures for 1099 steps of smaller fragments without spin. Its barriers differed from our DFT code's by a mean 0.004 eV (0.6% of their mean size), and by at most 0.03."], "outcome": "The top is a saddle that was converged on DFT's forces, with a negative curvature along its mode. DFT relaxations from its two sides gave the structures before and after it. Those could stop at 0.05 eV/Å, so either may be a shelf and no true minimum.", "top_above_the_reactants_eV": {"rev-vdW-DF2": 1.38, "r²SCAN+rVV10": 1.37, "optB88-vdW": 1.47, "RPBE": 1.65, "range": "0.28 eV, 19% of their mean size (0.10 eV without RPBE)"}, "reaction_energy_eV": {"rev-vdW-DF2": 0.15, "r²SCAN+rVV10": -0.06, "optB88-vdW": 0.28, "RPBE": 0.44, "range": "0.50 eV, 215% of their mean size (0.34 eV without RPBE)", "signs": "differ"}, "rates": {"about": "By transition-state theory, at kT/h over the highest in free energy of the top and the two sides, with no tunnelling, diffusion or count of equivalent paths. Where two fragments meet, a constant is per site, and is to be multiplied by both coverages. The adsorbate's atoms vibrate harmonically on a rigid slab, with imaginary modes and those under 50 cm⁻¹ raised to that, which understates the entropy of what is loosely bound.", "°C": [200, 300, 400], "forward": {"rev-vdW-DF2_zero_point_change_to_the_top_eV": -0.09, "rev-vdW-DF2_prefactor_over_the_top_at_300_°C_per_s": "4.4e+12", "log10_rate_constant_per_s": {"rev-vdW-DF2": [-1.1, 1.3, 3.0], "r²SCAN+rVV10": [-1.1, 1.4, 3.1], "optB88-vdW": [-2.1, 0.5, 2.3], "RPBE": [-4.0, -1.1, 1.0], "range": [2.9, 2.5, 2.1], "range_without_RPBE": [1.0, 0.9, 0.8]}}, "backward": {"rev-vdW-DF2_zero_point_change_to_the_top_eV": -0.06, "rev-vdW-DF2_prefactor_over_the_top_at_300_°C_per_s": "2.9e+12", "log10_rate_constant_per_s": {"rev-vdW-DF2": [0.1, 2.3, 3.8], "r²SCAN+rVV10": [-2.1, 0.5, 2.2], "optB88-vdW": [0.4, 2.5, 4.0], "RPBE": [0.3, 2.4, 3.9], "range": [2.5, 2.0, 1.8], "range_without_RPBE": [2.5, 2.0, 1.8]}}}, "in_rev-vdW-DF2": {"apart": {"cyclo[C(C)CHCHCHCH]*": "C to 3 Rh; C to 1 Rh (×5)", "O*": "O to 2 Rh", "cyclo[C(C)CCHCHCH]*": "C to 3 Rh; C to 1 Rh (×4); C to 2 Rh", "OH*": "O to 2 Rh"}, "along_the_path": {"before": {"eV_against_the_top_on_the_structures_mesh": -1.06, "parting_C9–H10_Å": 1.09, "forming_H10–O11_Å": 2.22, "bonded": "C to 4 Rh; C to 1 Rh (×5); O to 2 Rh"}, "top": {"eV_against_the_top_on_the_structures_mesh": 0.0, "parting_C9–H10_Å": 1.79, "forming_H10–O11_Å": 1.03, "bonded": "C to 4 Rh; C to 1 Rh (×4); C to 2 Rh; O to 2 Rh"}, "after": {"eV_against_the_top_on_the_structures_mesh": -0.53, "parting_C9–H10_Å": 3.07, "forming_H10–O11_Å": 0.98, "bonded": "C to 4 Rh; C to 1 Rh (×4); C to 2 Rh; O to 2 Rh"}}, "at_the_top": {"bonds_to_the_slab_Å": {"C1–Rh(s)": [2.1, 2.11, 2.12, 2.3], "C2–Rh(s)": [2.22], "C3–Rh(s)": [2.17], "C5–Rh(s)": [2.3], "C7–Rh(s)": [2.46, 2.5], "C9–Rh(s)": [2.04], "O11–Rh(s)": [2.01, 2.06]}, "own_bonds_Å": {"C1–C2": 1.49, "C2–C3": 1.46, "C3–C5": 1.47, "C5–C7": 1.44, "C2–C9": 1.49, "C7–C9": 1.45}, "bader_charge_e": -1.18, "bader_charges_e": {"C1": -0.37, "C2": -0.07, "C3": -0.09, "C5": -0.1, "C7": -0.09, "C9": -0.24, "O11": -0.94}, "work_function_eV": {"clean": 5.15, "with_it": 4.83}, "d_band_centre_of_the_bonded_atoms_when_clean_eV": -1.73, "largest_move_of_a_slab_atom_Å": 0.19, "wavenumbers_cm-1": "97i 143 165 226 260 302 325 373 415 467 499 541 605 653 740 762 804 840 854 944 951 990 1017 1056 1109 1141 1240 1286 1306 2421 3062 3075 3096", "structure_Å": "C1 0.00 0.00 0.18; C2 0.43 1.22 0.92; C3 1.74 1.56 1.47; H4 2.47 0.84 1.82; C5 1.70 2.96 1.93; H6 2.37 3.34 2.70; C7 0.35 3.43 1.73; H8 -0.07 4.29 2.26; C9 -0.44 2.42 1.06; H10 -2.03 1.64 1.36; O11 -2.72 0.87 1.39; Rh(s) -0.72 1.07 -1.49; Rh(s) 1.36 -0.61 -1.33; Rh(s) -2.02 -0.58 0.11; Rh(s) -0.04 -2.29 0.04; Rh(s) 1.81 1.91 -0.67; Rh(s) 2.03 4.37 0.14; Rh(s) -0.45 3.63 -0.59; Rh(s) -4.20 1.07 0.05"}}, "run_times": ["a search for a fragment's poses with the learned potential PET-MAD (82 atoms): 829 s on 16 vCPUs (Intel Xeon).", "a search for a step's saddles with the learned potential PET-MAD (83 atoms): 1,912 s on 16 vCPUs (Intel Xeon).", "rev-vdW-DF2 search for a saddle and its ends in our DFT code, with the learned potential PET-MAD choosing the steps (83 atoms): 1,345 s on 16 vCPUs (Intel Xeon).", "rev-vdW-DF2 relaxation of a slab in our DFT code (72 atoms): 34 s on 16 vCPUs (AMD EPYC).", "rev-vdW-DF2 single point on a slab in our DFT code, with a search for lower electronic states, 3 runs (72 to 83 atoms): 25 to 414 s each on 16 vCPUs (AMD EPYC).", "r²SCAN+rVV10 single point on a slab in our DFT code, with a search for lower electronic states, 2 runs (72 to 83 atoms): 122 to 176 s each on 16 vCPUs (AMD EPYC).", "optB88-vdW single point on a slab in our DFT code, with a search for lower electronic states, 2 runs (72 to 83 atoms): 38 to 79 s each on 16 vCPUs (AMD EPYC).", "RPBE single point on a slab in our DFT code, with a search for lower electronic states, 2 runs (72 to 83 atoms): 29 to 50 s each on 16 vCPUs (AMD EPYC).", "searches for saddles and their ends with a learned potential, and not DFT (83 atoms): 17 s on one shared H100.", "rev-vdW-DF2 force constants of an adsorbate by finite differences in our DFT code, 2 runs (83 atoms): 785 to 1,036 s each on 16 vCPUs (AMD EPYC)."]}